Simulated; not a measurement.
{"formula": "Y2Be2GeO7", "space_group": "P-42_1m", "property": "infrared spectrum", "method": {"name": "r²SCAN, from the harmonic vibrations at Γ and the Born charges", "program": "dft", "known_error": "In our tests of r²SCAN on 200 measured infrared and Raman lines of 41 crystals, half of the frequencies were within 1.6% and nine in ten within 7%, soft ones worst, but no intensity was compared with a measurement."}, "notes": ["By symmetry, the optical modes are 10A1 + 7B1, seen in Raman spectra alone; 10B2 + 18E, seen in both Raman and infrared spectra; and 6A2, seen in neither.", "Only a few kinds of bond are examined in naming a mode's motion, so it may also stretch others.", "The lines are at their harmonic, transverse frequencies. Stability away from Γ wasn't calculated. Intensities are areas, averaged over directions and for a mole of the formula as it's written. A relative one has the largest as 100, and is null where symmetry forbids the line. Brackets give the direction of the field that is absorbed. Only the main shares of the kinetic energy are given.", "The remaining notes are on the crystal's structure and ground state.", "The gap in r²SCAN is typically 20 to 30% too narrow, by our tests."], "caution": "Some of these results are doubtful; see the notes after them.", "values": {"infrared_active_lines": 28, "strongest_line_cm-1": 913, "its_intensity_km_per_mol": 1233, "total_intensity_km_per_mol": 9075, "highest_polar_longitudinal_frequency_cm-1": 1023, "lines": [{"frequency_cm-1": 110, "symmetry": "E (⊥ c)", "relative_intensity": 3, "raman_active": true, "kinetic_energy": "Y 64%, O 23%"}, {"frequency_cm-1": 115, "symmetry": "B1", "relative_intensity": null, "raman_active": true, "kinetic_energy": "Y 85%"}, {"frequency_cm-1": 138, "symmetry": "A2", "relative_intensity": null, "raman_active": false, "kinetic_energy": "Y 74%, O 26%"}, {"frequency_cm-1": 142, "symmetry": "A1", "relative_intensity": null, "raman_active": true, "kinetic_energy": "Y 98%"}, {"frequency_cm-1": 153, "symmetry": "E (⊥ c)", "relative_intensity": 15, "raman_active": true, "kinetic_energy": "Y 61%, Ge 24%"}, {"frequency_cm-1": 185, "symmetry": "B1", "relative_intensity": null, "raman_active": true, "kinetic_energy": "Ge 59%, O 26%"}, {"frequency_cm-1": 193, "symmetry": "E (⊥ c)", "relative_intensity": 20, "raman_active": true, "kinetic_energy": "Y 51%, Ge 26%, O 19%"}, {"frequency_cm-1": 197, "symmetry": "A1", "relative_intensity": null, "raman_active": true, "kinetic_energy": "Y 76%, O 21%"}, {"frequency_cm-1": 216, "symmetry": "E (⊥ c)", "relative_intensity": 22, "raman_active": true, "kinetic_energy": "Y 39%, Ge 30%, O 28%"}, {"frequency_cm-1": 220, "symmetry": "B2 (∥ c)", "relative_intensity": 21, "raman_active": true, "kinetic_energy": "Y 45%, Ge 31%, O 24%"}, {"frequency_cm-1": 256, "symmetry": "B2 (∥ c)", "relative_intensity": 2, "raman_active": true, "kinetic_energy": "Y 68%, O 17%"}, {"frequency_cm-1": 260, "symmetry": "E (⊥ c)", "relative_intensity": 71, "raman_active": true, "kinetic_energy": "O 70%, Y 21%"}, {"frequency_cm-1": 265, "symmetry": "B1", "relative_intensity": null, "raman_active": true, "kinetic_energy": "O 94%"}, {"frequency_cm-1": 269, "symmetry": "A2", "relative_intensity": null, "raman_active": false, "kinetic_energy": "O 68%, Y 23%"}, {"frequency_cm-1": 271, "symmetry": "E (⊥ c)", "relative_intensity": 3, "raman_active": true, "kinetic_energy": "O 91%"}, {"frequency_cm-1": 297, "symmetry": "A1", "relative_intensity": null, "raman_active": true, "kinetic_energy": "O 76%, Y 21%"}, {"frequency_cm-1": 300, "symmetry": "A2", "relative_intensity": null, "raman_active": false, "kinetic_energy": "O 95%"}, {"frequency_cm-1": 300, "symmetry": "E (⊥ c)", "relative_intensity": 20, "raman_active": true, "kinetic_energy": "O 77%"}, {"frequency_cm-1": 317, "symmetry": "A1", "relative_intensity": null, "raman_active": true, "kinetic_energy": "O 87%"}, {"frequency_cm-1": 322, "symmetry": "B2 (∥ c)", "relative_intensity": 45, "raman_active": true, "kinetic_energy": "O 51%, Y 24%, Ge 17%"}, {"frequency_cm-1": 326, "symmetry": "E (⊥ c)", "relative_intensity": 0, "raman_active": true, "kinetic_energy": "O 74%, Ge 21%"}, {"frequency_cm-1": 343, "symmetry": "B1", "relative_intensity": null, "raman_active": true, "kinetic_energy": "O 91%"}, {"frequency_cm-1": 351, "symmetry": "A1", "relative_intensity": null, "raman_active": true, "kinetic_energy": "O 94%"}, {"frequency_cm-1": 353, "symmetry": "E (⊥ c)", "relative_intensity": 30, "raman_active": true, "kinetic_energy": "O 88%"}, {"frequency_cm-1": 385, "symmetry": "B2 (∥ c)", "relative_intensity": 17, "raman_active": true, "kinetic_energy": "O 89%"}, {"frequency_cm-1": 394, "symmetry": "E (⊥ c)", "relative_intensity": 13, "raman_active": true, "kinetic_energy": "O 83%"}, {"frequency_cm-1": 441, "symmetry": "B2 (∥ c)", "relative_intensity": 0, "raman_active": true, "kinetic_energy": "O 85%"}, {"frequency_cm-1": 463, "symmetry": "A2", "relative_intensity": null, "raman_active": false, "kinetic_energy": "O 98%"}, {"frequency_cm-1": 471, "symmetry": "B1", "relative_intensity": null, "raman_active": true, "kinetic_energy": "O 91%"}, {"frequency_cm-1": 481, "symmetry": "E (⊥ c)", "relative_intensity": 13, "raman_active": true, "kinetic_energy": "O 83%"}, {"frequency_cm-1": 482, "symmetry": "A1", "relative_intensity": null, "raman_active": true, "kinetic_energy": "O 97%"}, {"frequency_cm-1": 491, "symmetry": "B2 (∥ c)", "relative_intensity": 0, "raman_active": true, "kinetic_energy": "O 90%"}, {"frequency_cm-1": 526, "symmetry": "E (⊥ c)", "relative_intensity": 0, "raman_active": true, "kinetic_energy": "O 81%"}, {"frequency_cm-1": 583, "symmetry": "E (⊥ c)", "relative_intensity": 84, "raman_active": true, "kinetic_energy": "O 57%, Be 42%"}, {"frequency_cm-1": 615, "symmetry": "B1", "relative_intensity": null, "raman_active": true, "kinetic_energy": "Be 87%", "motion": "stretches Be–O"}, {"frequency_cm-1": 629, "symmetry": "B2 (∥ c)", "relative_intensity": 2, "raman_active": true, "kinetic_energy": "O 97%"}, {"frequency_cm-1": 634, "symmetry": "A1", "relative_intensity": null, "raman_active": true, "kinetic_energy": "O 95%"}, {"frequency_cm-1": 639, "symmetry": "A2", "relative_intensity": null, "raman_active": false, "kinetic_energy": "Be 67%, O 31%"}, {"frequency_cm-1": 668, "symmetry": "E (⊥ c)", "relative_intensity": 48, "raman_active": true, "kinetic_energy": "Be 68%, O 29%", "motion": "stretches Be–O"}, {"frequency_cm-1": 750, "symmetry": "A1", "relative_intensity": null, "raman_active": true, "kinetic_energy": "Be 73%, O 27%", "motion": "stretches Be–O"}, {"frequency_cm-1": 770, "symmetry": "E (⊥ c)", "relative_intensity": 83, "raman_active": true, "kinetic_energy": "O 64%, Be 29%", "motion": "stretches Be–O"}, {"frequency_cm-1": 772, "symmetry": "E (⊥ c)", "relative_intensity": 15, "raman_active": true, "kinetic_energy": "O 73%, Be 17%"}, {"frequency_cm-1": 780, "symmetry": "B1", "relative_intensity": null, "raman_active": true, "kinetic_energy": "O 85%"}, {"frequency_cm-1": 788, "symmetry": "B2 (∥ c)", "relative_intensity": 61, "raman_active": true, "kinetic_energy": "Be 80%, O 18%", "motion": "stretches Be–O"}, {"frequency_cm-1": 831, "symmetry": "B2 (∥ c)", "relative_intensity": 7, "raman_active": true, "kinetic_energy": "O 85%"}, {"frequency_cm-1": 836, "symmetry": "E (⊥ c)", "relative_intensity": 5, "raman_active": true, "kinetic_energy": "O 65%, Be 26%"}, {"frequency_cm-1": 855, "symmetry": "A2", "relative_intensity": null, "raman_active": false, "kinetic_energy": "O 81%, Be 18%"}, {"frequency_cm-1": 855, "symmetry": "A1", "relative_intensity": null, "raman_active": true, "kinetic_energy": "O 80%, Be 20%", "motion": "stretches Be–O"}, {"frequency_cm-1": 901, "symmetry": "A1", "relative_intensity": null, "raman_active": true, "kinetic_energy": "Be 79%, O 21%", "motion": "stretches Be–O"}, {"frequency_cm-1": 913, "symmetry": "B2 (∥ c)", "relative_intensity": 100, "raman_active": true, "kinetic_energy": "Be 84%, O 15%", "motion": "stretches Be–O"}, {"frequency_cm-1": 977, "symmetry": "E (⊥ c)", "relative_intensity": 34, "raman_active": true, "kinetic_energy": "O 51%, Be 47%", "motion": "stretches Be–O"}]}, "structure": {"cell": {"a": 7.393, "c": 4.785}, "sites": [["Y", "4e", 0.1585, 0.6585, 0.4949], ["Be", "4e", 0.3648, 0.8648, 0.0479], ["Ge", "2a", 0, 0, 0], ["O", "2c", 0, 0.5, 0.8138], ["O", "4e", 0.3577, 0.8577, 0.7182], ["O", "8f", 0.0814, 0.1711, 0.7842]], "relaxed_in": "r²SCAN", "starting_structure": "a measured one from the Crystallography Open Database"}, "ground_state": {"method": "r²SCAN", "program": "dft", "energy_above_hull_meV_per_atom": 0, "magnetic_order": "none"}, "notes_on_the_results": {"notes": ["The second strongest line, at 583 cm⁻¹, is 84% as strong as the strongest, so a small error could make them change places.", "The Born charges, as means over directions and each element's atoms, are 3.73 for Y, 1.80 for Be, 3.40 for Ge and −2.07 for O. A line's dipole needn't follow from the mean Born charges, since their principal values run from −2.42 to −1.67 for O."]}, "run_times": {"this_property": ["r²SCAN DFPT Γ-point phonons, permittivity and Born charges with their ground state (24 atoms, 45 k-points, further k-points of its own for the field's response): 47 s on 16 vCPUs (Intel Xeon)."]}}